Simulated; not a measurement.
{"material": "amorphous SiO₂/largely crystalline HfO₂ with an oxide layer of Tc", "family": "dipole layers between amorphous silica and largely crystalline hafnia", "design": {"dopant": "Tc", "codopant": null, "share": 50}, "added_cations_1e14_per_cm2": {"Tc": 7.26}, "method": "Learned potentials made this structure. NEP89 quenched the two films, and PET-MAD relaxed them, and then, with every mass set to 25 u, melted the middle of the stack at 5000 K, held it at 3200 K for 4.5 ps, cooled it to 1400 K in 9 ps and then to 100 K, and relaxed it. r²SCAN at 500 eV (PAW, Γ point, dipole correction) then relaxed it for up to 12 steps, towards 0.12 eV/Å. Atoms tagged 0 stayed where the potentials put them, and those tagged 2 moved as one body. The undoped stacks' and crystalline oxides' values were calculated beforehand in the DFT code, with the same PAW files. A threshold shift is the vacuum step of a blank, which is the same stack with a layer of HfO₂, less this stack's. In trials with Tc alone, no chain of bonds joined the silica to the hafnia in 8 of 11 cells. The shift of such a cell is that of two separate faces with the oxide between them, and not of a bonded gate stack.", "check_against_measurements": "This method missed its check: for six elements, differences between mean shifts were 0.32 V off, where 0.25 was allowed and predicting no change gives 0.44. That supports a large change's direction, and not its size. The other quantities are unchecked. No measured shift was compared for Tc.", "limits": "There is no silicon channel, gate metal or fixed charge, and the layer was put at the interface by hand. The potentials have no explicit long-range electrostatics. PET-MAD's energies favour large dipoles more than r²SCAN's do, so it probably exaggerates differences between layers. The slab's free faces can set its gap. The melt's height is fixed by an assumed volume for each oxide, which the added thickness mostly repeats.", "note": "This is one small glass. Its step scatters from glass to glass by 0.6 to 1.2 V, depending on the layer, so only the mean of many is a prediction. A state's shares are as the DFT code divides it among the atoms, and another division would give other shares.", "zero_of_the_shifts": "The blank only adds HfO₂ to HfO₂, which should shift nothing, yet its vacuum step lies 0.26 ± 0.05 V from that of the stack with no layer, for an unknown cause. So the zero of these shifts is unsure by about that much, and those from the blank were mostly more negative than the measured ones.", "left_out_of_the_mean_because": "the gap was under 0.2 eV", "r2SCAN": {"vacuum_step_hafnia_less_silica_eV": -1.43, "slab_gap_eV": 0.053, "highest_filled_state_shares": {"Si": 0.03, "O": 0.96, "Hf": 0.0, "Tc": 0.01}, "lowest_empty_state_shares": {"Si": 0.0, "O": 0.47, "Hf": 0.03, "Tc": 0.49}, "threshold_shift_V": -0.435, "largest_force_left_eV_per_angstrom": 0.163, "dopants": {"Tc": {"effective_coordination_number": 3.95, "oxygen_bond_angstrom": 1.726, "share_of_its_oxygens_on_Si": 0.09, "share_of_its_oxygens_on_Hf": 0.39}}, "Si_O_Si_bridges": 46, "oxygens_on_one_Si": 4, "O_O_bonds": 0}, "structure_from_the_learned_potentials": {"cell_angstrom": [10.5, 10.5, 32.0], "elements": "Si O O O O Si O Si O O O O O O O O Si O O O O Si Si O Si Si Si Si O O O O O O O O O Si O O O Si Si O O O Si O Si Si Si Si O O Si O O O O O O O Si Si O O Si Si O Si O O O O O O O Hf O O O O O O Hf Hf Hf Hf Hf Hf Hf O O Hf Hf Hf Hf Hf Hf Hf Hf Hf Hf O O O O O Hf O O O Hf O O Hf O O O O O O O O O O O O O Hf O O Hf O O O O O Hf O O O O O O O O O O O O Tc O O O O O Tc O O Tc Tc O O O O O Tc O O O O O O O Tc O O Tc Tc", "tags": "000001100110010111111111100010001000000110111110011101001001010011111110221112121112121112222121111112212212211121221112221222122211222211122112111111111111111111111111111111111111", "positions_angstrom": [[9.438, 1.567, 7.143], [3.667, 6.087, 7.302], [10.252, 8.343, 5.522], [7.912, 2.169, 7.296], [0.241, 3.894, 8.424], [10.339, 8.453, 12.027], [3.542, 1.348, 16.948], [0.986, 3.529, 7.051], [6.335, 0.138, 7.057], [7.07, 6.028, 11.379], [9.845, 1.793, 14.877], [3.45, 8.221, 8.826], [4.907, 9.695, 5.166], [1.463, 1.371, 10.934], [9.073, 8.654, 8.022], [1.441, 4.384, 12.99], [0.291, 5.378, 12.291], [4.948, 10.24, 10.19], [0.513, 5.214, 10.682], [4.305, 0.197, 20.992], [0.335, 7.0, 12.671], [6.304, 7.098, 10.463], [8.531, 0.106, 11.796], [10.191, 8.099, 10.425], [9.963, 4.858, 9.485], [6.342, 1.71, 7.412], [2.511, 9.424, 8.236], [1.383, 8.343, 5.726], [10.336, 4.784, 18.054], [2.467, 2.821, 7.173], [5.47, 8.047, 7.106], [5.261, 2.635, 6.596], [8.856, 9.086, 12.394], [9.355, 0.16, 6.362], [1.267, 4.969, 6.376], [10.402, 2.577, 6.287], [9.43, 6.233, 8.762], [3.481, 10.419, 5.577], [10.253, 1.352, 8.537], [1.57, 10.108, 9.311], [5.445, 6.477, 9.219], [2.72, 5.62, 6.056], [5.577, 2.806, 12.812], [8.641, 4.186, 10.214], [5.963, 1.872, 8.975], [5.172, 7.92, 11.308], [2.522, 3.225, 13.485], [7.583, 8.795, 5.777], [6.082, 9.27, 6.242], [5.913, 1.04, 10.343], [4.716, 9.454, 11.591], [9.064, 7.722, 9.315], [2.229, 6.995, 5.292], [7.633, 4.165, 18.116], [9.071, 9.065, 6.433], [2.196, 9.582, 5.007], [2.167, 1.629, 13.276], [1.453, 8.596, 7.332], [3.56, 4.339, 5.389], [7.544, 7.953, 9.859], [3.37, 10.364, 7.218], [0.872, 9.668, 12.446], [4.518, 7.212, 8.115], [3.714, 2.834, 6.076], [9.728, 0.263, 10.713], [9.247, 4.912, 12.608], [1.934, 0.404, 12.193], [7.937, 4.679, 11.636], [3.265, 9.966, 12.071], [0.47, 0.691, 9.821], [4.071, 3.521, 13.089], [3.457, 1.497, 5.146], [0.248, 9.791, 24.966], [3.752, 2.017, 25.175], [2.521, 6.345, 18.273], [0.554, 3.479, 20.674], [8.942, 9.366, 23.259], [7.251, 0.544, 26.555], [7.39, 0.7, 21.362], [7.247, 9.79, 24.968], [5.706, 9.825, 12.876], [5.511, 3.385, 23.309], [2.052, 3.253, 23.303], [5.499, 6.951, 26.986], [7.223, 4.641, 22.803], [3.75, 0.543, 26.554], [1.478, 4.862, 19.503], [7.059, 9.82, 22.882], [1.889, 7.138, 21.749], [1.999, 8.382, 25.451], [9.0, 3.135, 25.471], [8.998, 4.509, 26.94], [2.001, 1.694, 26.99], [9.18, 2.842, 21.378], [5.5, 8.381, 25.451], [0.395, 9.793, 22.757], [2.86, 10.109, 19.656], [5.506, 1.996, 21.747], [9.175, 6.906, 21.012], [3.5, 4.556, 22.83], [3.789, 9.78, 22.832], [7.249, 5.801, 26.565], [3.749, 5.802, 26.565], [5.509, 8.534, 23.354], [8.999, 6.95, 26.986], [5.498, 9.756, 26.918], [3.779, 2.92, 21.397], [1.997, 4.509, 26.94], [5.5, 3.133, 25.472], [2.262, 6.019, 23.259], [9.235, 10.125, 17.986], [1.671, 9.238, 20.928], [0.249, 5.8, 26.564], [10.362, 7.605, 17.441], [3.747, 4.541, 24.986], [0.25, 0.544, 26.554], [2.781, 7.892, 16.021], [4.947, 9.644, 15.71], [8.384, 1.175, 12.959], [0.248, 4.542, 24.984], [5.499, 4.509, 26.939], [7.25, 4.543, 24.985], [2.2, 0.553, 22.884], [0.25, 2.019, 25.175], [9.002, 9.754, 26.919], [1.998, 6.95, 26.984], [7.984, 3.571, 15.138], [3.75, 7.265, 25.169], [0.248, 7.264, 25.167], [9.0, 8.38, 25.451], [5.231, 7.377, 14.238], [8.685, 3.204, 23.291], [2.001, 3.133, 25.471], [9.0, 1.693, 26.993], [7.249, 7.264, 25.168], [7.251, 2.019, 25.176], [2.096, 8.616, 23.349], [2.127, 1.366, 19.754], [1.831, 2.083, 21.634], [5.502, 1.694, 26.993], [2.001, 9.756, 26.919], [8.402, 6.03, 16.328], [7.391, 6.712, 22.133], [3.745, 9.79, 24.966], [5.482, 0.634, 23.212], [10.385, 1.205, 21.952], [4.026, 8.762, 18.472], [0.883, 1.821, 16.964], [8.952, 4.955, 21.468], [2.574, 3.722, 18.034], [3.904, 7.956, 21.485], [3.595, 7.412, 17.407], [1.574, 9.721, 17.962], [5.264, 5.789, 22.545], [2.461, 3.351, 15.167], [8.992, 9.171, 20.411], [0.516, 6.44, 20.215], [5.852, 8.915, 14.487], [7.298, 0.355, 10.778], [7.018, 3.292, 21.236], [8.151, 1.935, 14.757], [8.173, 0.075, 19.676], [5.225, 1.92, 11.492], [7.601, 0.982, 16.036], [6.81, 3.745, 12.272], [4.971, 6.567, 16.958], [5.577, 6.483, 19.904], [2.374, 2.536, 16.776], [0.077, 9.582, 15.572], [7.446, 8.778, 14.995], [6.476, 8.739, 21.09], [8.365, 6.658, 19.091], [8.879, 1.697, 19.58], [6.746, 10.412, 18.837], [6.129, 2.025, 14.072], [8.699, 5.425, 17.853], [10.477, 7.738, 22.27], [2.8, 5.36, 20.896], [0.056, 9.267, 17.212], [5.612, 7.213, 21.396]]}, "structure_after_r2SCAN": {"cell_angstrom": [10.5, 10.5, 32.0], "elements": "Si O O O O Si O Si O O O O O O O O Si O O O O Si Si O Si Si Si Si O O O O O O O O O Si O O O Si Si O O O Si O Si Si Si Si O O Si O O O O O O O Si Si O O Si Si O Si O O O O O O O Hf O O O O O O Hf Hf Hf Hf Hf Hf Hf O O Hf Hf Hf Hf Hf Hf Hf Hf Hf Hf O O O O O Hf O O O Hf O O Hf O O O O O O O O O O O O O Hf O O Hf O O O O O Hf O O O O O O O O O O O O Tc O O O O O Tc O O Tc Tc O O O O O Tc O O O O O O O Tc O O Tc Tc", "tags": "000001100110010111111111100010001000000110111110011101001001010011111110221112121112121112222121111112212212211121221112221222122211222211122112111111111111111111111111111111111111", "positions_angstrom": [[9.438, 1.567, 7.143], [3.667, 6.087, 7.302], [10.252, 8.343, 5.522], [7.912, 2.169, 7.296], [0.241, 3.894, 8.424], [10.324, 8.456, 12.014], [3.194, 1.448, 17.207], [0.986, 3.529, 7.051], [6.335, 0.138, 7.057], [7.023, 5.968, 11.37], [9.679, 2.777, 14.626], [3.45, 8.221, 8.826], [4.907, 9.695, 5.166], [1.523, 1.367, 10.908], [9.073, 8.654, 8.022], [1.39, 4.364, 12.985], [0.235, 5.362, 12.282], [5.077, 10.157, 10.195], [0.481, 5.198, 10.683], [3.894, 0.612, 20.634], [0.263, 6.983, 12.665], [6.293, 7.072, 10.469], [8.572, 0.198, 11.882], [10.168, 8.12, 10.418], [9.95, 4.852, 9.467], [6.342, 1.71, 7.412], [2.511, 9.424, 8.236], [1.383, 8.343, 5.726], [9.871, 5.233, 17.745], [2.467, 2.821, 7.173], [5.47, 8.047, 7.106], [5.261, 2.635, 6.596], [8.871, 9.139, 12.401], [9.355, 0.16, 6.362], [1.267, 4.969, 6.376], [10.402, 2.577, 6.287], [9.43, 6.233, 8.762], [3.481, 10.419, 5.577], [10.253, 1.352, 8.537], [1.553, 10.094, 9.309], [5.437, 6.476, 9.221], [2.72, 5.62, 6.056], [5.492, 2.778, 12.718], [8.621, 4.163, 10.164], [5.961, 1.857, 8.975], [5.18, 7.871, 11.363], [2.47, 3.198, 13.431], [7.583, 8.795, 5.777], [6.082, 9.27, 6.242], [5.917, 1.039, 10.346], [4.76, 9.417, 11.6], [9.053, 7.72, 9.309], [2.229, 6.995, 5.292], [7.166, 4.658, 18.0], [9.071, 9.065, 6.433], [2.196, 9.582, 5.007], [2.143, 1.596, 13.267], [1.453, 8.596, 7.332], [3.56, 4.339, 5.389], [7.542, 7.93, 9.889], [3.37, 10.364, 7.218], [0.918, 9.629, 12.404], [4.518, 7.212, 8.115], [3.714, 2.834, 6.076], [9.754, 0.369, 10.781], [9.192, 4.874, 12.569], [1.967, 0.378, 12.155], [7.903, 4.63, 11.575], [3.314, 9.966, 12.043], [0.48, 0.704, 9.823], [4.015, 3.522, 13.042], [3.457, 1.497, 5.146], [-0.193, 10.218, 24.616], [3.312, 2.444, 24.824], [2.054, 6.748, 17.872], [0.135, 3.925, 20.326], [8.486, 9.826, 22.871], [6.81, 0.972, 26.204], [6.916, 1.067, 20.925], [6.806, 10.218, 24.617], [5.734, 9.819, 12.89], [5.077, 3.814, 22.941], [1.612, 3.695, 22.934], [5.058, 7.379, 26.635], [6.791, 5.048, 22.484], [3.31, 0.97, 26.203], [1.046, 5.332, 19.144], [6.594, 10.245, 22.548], [1.452, 7.574, 21.399], [1.558, 8.809, 25.1], [8.559, 3.562, 25.12], [8.557, 4.936, 26.589], [1.56, 2.122, 26.64], [8.774, 3.303, 21.034], [5.059, 8.809, 25.1], [-0.049, 10.23, 22.411], [2.49, 10.535, 19.246], [5.052, 2.437, 21.38], [8.743, 7.335, 20.705], [3.048, 4.991, 22.481], [3.318, 10.219, 22.478], [6.808, 6.228, 26.214], [3.308, 6.229, 26.214], [5.074, 8.963, 22.986], [8.558, 7.378, 26.635], [5.057, 10.183, 26.567], [3.33, 3.343, 21.025], [1.556, 4.936, 26.589], [5.06, 3.561, 25.121], [1.859, 6.476, 22.92], [9.01, 10.445, 17.747], [1.36, 9.656, 20.583], [-0.192, 6.228, 26.213], [9.953, 7.981, 16.734], [3.307, 4.969, 24.635], [-0.19, 0.972, 26.203], [2.612, 8.251, 15.634], [4.998, 9.625, 15.716], [8.472, 1.16, 13.142], [-0.192, 4.97, 24.634], [5.058, 4.937, 26.588], [6.809, 4.97, 24.634], [1.747, 0.992, 22.542], [-0.191, 2.447, 24.824], [8.562, 10.181, 26.568], [1.557, 7.378, 26.633], [7.375, 3.927, 14.954], [3.309, 7.692, 24.818], [-0.192, 7.692, 24.816], [8.559, 8.808, 25.1], [5.792, 7.418, 14.346], [8.28, 3.636, 22.937], [1.561, 3.561, 25.12], [8.56, 2.121, 26.642], [6.808, 7.692, 24.817], [6.811, 2.446, 24.826], [1.662, 9.05, 22.996], [1.64, 1.745, 19.402], [1.387, 2.507, 21.274], [5.062, 2.121, 26.642], [1.56, 10.183, 26.568], [7.881, 6.369, 16.029], [6.988, 7.115, 21.884], [3.304, 10.217, 24.615], [5.048, 1.078, 22.845], [9.934, 1.639, 21.587], [3.681, 9.05, 18.217], [0.556, 2.038, 16.748], [8.528, 5.391, 21.114], [2.177, 4.044, 17.824], [3.522, 8.341, 21.15], [3.268, 7.746, 17.09], [1.245, 9.876, 17.617], [4.854, 6.22, 22.25], [2.46, 3.302, 15.142], [8.693, 9.688, 20.166], [0.073, 6.893, 19.883], [6.068, 9.057, 14.534], [7.326, 0.527, 10.9], [6.621, 3.675, 20.9], [8.018, 2.392, 14.651], [7.826, 0.499, 19.363], [5.075, 1.897, 11.422], [7.787, 1.496, 16.055], [6.796, 3.627, 12.161], [4.606, 6.788, 16.799], [5.218, 6.81, 19.651], [2.093, 2.666, 16.77], [-0.162, 10.226, 15.226], [7.642, 9.278, 15.087], [6.148, 9.086, 20.74], [8.012, 7.206, 18.745], [8.468, 2.113, 19.175], [6.522, 10.642, 18.406], [6.072, 1.969, 13.956], [8.234, 5.874, 17.574], [10.05, 8.177, 21.95], [2.366, 5.805, 20.542], [-0.276, 9.638, 16.782], [5.203, 7.627, 21.1]]}, "run_times": ["melt and quench of 2 cells with the learned potential PET-MAD, 64 runs (180 atoms): 2,883 to 8,793 s each on 4 vCPUs (AMD EPYC, Intel Xeon).", "r²SCAN relaxation, 114 runs (180 atoms): 167 to 1,161 s each on 16 vCPUs (AMD EPYC, Intel Xeon).", "HSE06 single point, 4 runs (180 atoms): 916 to 1,909 s each on 16 vCPUs (AMD EPYC, Intel Xeon).", "r²SCAN relaxation (180 atoms): 895 s on 16 vCPUs (AMD EPYC)."]}